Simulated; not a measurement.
{"stack_from_the_bottom_up": "NiAl(110) | 11 atomic planes of Ta-terminated rock-salt TaN(111) | NiAl(110)", "subject": "The electrical resistance and the adhesion of a thin crystalline layer between two conductors, as at the floor of a via in a chip's wiring.", "series": ["Conductors on both sides of 11 atomic planes of Ta-terminated rock-salt TaN(111) (what changes is the conductor, and with it the match of the lattices)", "Films of Ta-terminated rock-salt TaN(111) between two crystals of NiAl(110) (what changes is the film's thickness)"], "method": {"structure": "Plane-wave PAW r²SCAN in our DFT code, at 0 K, with a smooth cutoff centred on 510 eV and no spin–orbit coupling. The slab has 281 atoms and 93 Å², with vacuum beyond it and a dipole correction. Its crystals share one plane lattice, at which each bulk was relaxed along the normal. Each lead's outer planes keep that bulk's spacing, and the upper ones move as one block. The rest was relaxed with 10 k-points in the plane and 0.2 eV of Gaussian smearing, without spin.", "search": "The learned potentials PET-MAD-XS and PET-MAD proposed forms, in 810 relaxations and short anneals. Those varied each crystal's translation and twin, and the number of each lead's atoms at its face (by whole formula units), which come from or go to its bulk. The first, independent searches ended 0.00 and 0.01 J/m² over PET-MAD's lowest, and others went on from their forms, so a lower one may well exist. r²SCAN relaxed 6 forms, and the lowest that kept both leads' crystals whole is given. The faces, their terminations and orientation, and the repeat were chosen, and not searched. The interfaces were kept sharp, so mixing and reaction weren't tried. A separate search, which let N move, follows the structure.", "resistance": "Landauer transmission at zero bias between two semi-infinite perfect crystals, from plane-wave PAW DFT in our DFT code, in r²SCAN, PBEsol and LAK (the meta-GGA of Lebeda, Aschebrock and Kümmel), all on one structure. The junction's potential comes from a slab of 441 atoms, with about 15 Å or more of each crystal, k-points that span 38 Å or more, a Gaussian smearing of 0.1 eV and no search for lower electronic states. Each crystal's potential comes from a bulk run of its own. The plane waves fade out smoothly around 510 eV in r²SCAN, 480 eV in PBEsol and 570 eV in LAK. The conductance per area, G, is averaged over the electrons' energies at 300 K, with the atoms at rest, and is summed over 50 inequivalent k-points in r²SCAN, on a fixed mesh of 12×8. With G₁ and G₂ the perfect crystals' ballistic conductances, the specific resistance is 1/G − (1/G₁ + 1/G₂)/2, a formula that takes the arriving electrons' directions to be randomised. 1 fΩ m² is 10⁻¹⁵ Ω m².", "adhesion": "The work of adhesion parts two materials. A bare lead is left with a perfect, pure face, for which any atoms come from or go to its bulk, and a film stays on its other side. The stack has the same layers from both ends, so only its upper side was parted. Each half keeps the stack's plane lattice, and was shaken and relaxed by r²SCAN, with no search for reconstructions. The energies are single points with 20 k-points and 0.15 eV of smearing, extrapolated to none, each with a search for lower electronic states, which tries other magnetic orders in r²SCAN only. PBEsol and RPBE use r²SCAN's structures, scaled evenly to their own mean volume of the two leads."}, "checks_and_errors": {"resistance": "This method missed its lab check. On sharp joins of 27 pairs of elemental metals, the main method differed from the resistances measured in cold, mostly sputtered multilayers by a factor of 1.8 on average, with 16 too high, and several off by over threefold. A magnet counted by a quarter of the sum of its two spins' resistances. Without the 4 pairs that mix most in those samples the mean factor was 1.6. Where two pairs' measurements differ by over 75%, it ordered them rightly 83% of the time. Through a layer of h-BN it was many orders of magnitude under the one measurement, whose transferred sheet may not have been in clean contact. We found no usable measurement for a conducting liner, a residue or a compound's join. As a second code, SIESTA with TBtrans repeated 88 of our smaller junctions in PBEsol, on the same structures and by the same formula. Of those, 53 had a liner or residue, and 81 were drawn at random. It gave no result on 2 more. It hadn't finished 2 more. Our DFT code's whole resistance differed from SIESTA's by a median 1.9%, and by at most 17%.", "adhesion": "Works of adhesion missed our lab check, on 12 similar pairs, nearly all with Cu. Clean cells at 0 K differed from the measurements, most of which were made hot, by 99% of their size on average (10 too high).", "our_tests_of_these_stacks": "In 12 stacks, longer leads with refined k-points moved the resistance by under 4%, but by 9% through graphene. In eight, denser k-points moved the work by under 1%. Relaxing 4 Å more of each lead moved the work by up to 3%, and the resistance by up to 4% in six joins and by 5, 9 and 21% through three crystalline films. In 11 such stacks drawn at random, a search of twice the effort from another seed found a form over 0.01 J/m² lower once, by 0.08 J/m². The match matters more: Mo(001) | TiN(001) | Mo(001) had about three times the resistance and twice the adhesion with Mo[100] along TiN[110], atom for atom, as with their cube axes aligned, at 8:9 cells. ", "limits": "The film has no vacancies or grain boundaries, and its atoms are at rest, so it lacks a real film's own resistivity, and its resistance needn't rise with its thickness. A real liner is often amorphous, off its formula or oxidised. A small repeat has no widely spaced misfit dislocations, and fixes the crystals' orientation and strain. The given work keeps TaN's Ta face ideal, both in the stack and bare, though the bare face is only a local minimum. "}, "layers_in_r²SCAN": {"lower NiAl": {"crystal": "CsCl type", "surface_cells": 8, "principal_strains_in_the_plane_percent": [0.9, -1.2], "strain_along_the_normal_percent": 0.3}, "TaN": {"crystal": "rock salt", "surface_cells": 11, "principal_strains_in_the_plane_percent": [2.4, -1.9], "height_from_its_lowest_atom_to_its_highest_A": 13.21, "mean_and_largest_distance_of_an_atom_from_its_crystal's_site_A": [0.3, 0.62], "least_angle_between_its_closest_rows_of_metal_atoms_and_those_of_the_crystal_below_deg": 8}, "upper NiAl": {"crystal": "CsCl type", "surface_cells": 8, "principal_strains_in_the_plane_percent": [0.9, -1.2], "strain_along_the_normal_percent": 0.3, "least_angle_between_its_closest_rows_of_metal_atoms_and_those_of_the_crystal_below_deg": 8}, "atoms_added_to_the_lower_and_the_upper_lead's_perfect_face": [0, 0]}, "resistance": {"by_method": {"r²SCAN": {"specific_resistance_fOhm_m2": 3.1, "conductance_per_fOhm_m2": 0.2453, "perfect_crystal's_ballistic_conductance_per_fOhm_m2": 1.03, "percent_of_channels_reflected": 76.1, "change_in_the_resistance_on_every_other_k_point_percent": 1.1}, "PBEsol": {"specific_resistance_fOhm_m2": 3.01, "conductance_per_fOhm_m2": 0.2514, "perfect_crystal's_ballistic_conductance_per_fOhm_m2": 1.03, "percent_of_channels_reflected": 75.6, "change_in_the_resistance_on_every_other_k_point_percent": 0.9}, "LAK": {"specific_resistance_fOhm_m2": 3.14, "conductance_per_fOhm_m2": 0.2433, "perfect_crystal's_ballistic_conductance_per_fOhm_m2": 1.03, "percent_of_channels_reflected": 76.3, "change_in_the_resistance_on_every_other_k_point_percent": 1.6}}, "range_across_methods_as_percent_of_their_mean": 4.2, "what_it_adds_to_a_via_of_10_by_10_nm_in_r²SCAN_ohm": 31.0}, "adhesion": {"TaN | upper NiAl": {"work_of_adhesion_J_m2": {"r²SCAN": 4.05, "PBEsol": 4.19, "RPBE": 3.45}, "work_functions_of_the_parted_faces_in_r²SCAN_eV": {"lower half": 4.9, "upper half": 4.85}}}, "with_copper_for_comparison": {"Cu(111) | 11 atomic planes of Ta-terminated rock-salt TaN(111) | Cu(111)": {"specific_resistance_fOhm_m2": {"r²SCAN": 3.07, "PBEsol": 2.88, "LAK": 3.14}, "work_of_adhesion_J_m2": {"r²SCAN": 4.03, "PBEsol": 4.28, "RPBE": 3.31}, "notes": ["These values are for the TaN's ideal Ta face. The lowest form that we found with N moved out from beneath such a face (3 N at the lower face and 3 N at the upper face, where each plane has 9 sites) is 0.44 J/m² lower in r²SCAN (6% of the two interfaces' summed works). Single points by PBEsol put it 0.01 higher. Its resistance in fΩ m² is 3.6 in r²SCAN, 3.09 in PBEsol and 3.86 in LAK. Parting that form where it has such N takes 2.41 J/m² in r²SCAN, counted to bare TaN that keeps the moved N, and not to the ideal bare face, which mostly lies higher."]}}, "bonds_and_charges_in_r²SCAN": {"lower NiAl | TaN": {"spacing_of_the_two_first_layers_A": 2.28, "their_ranges_of_heights_A": [0.69, 0.38], "pairs_of_the_two_materials": {"Al-N": {"shortest_A": 3.56}, "Al-Ta": {"shortest_A": 2.64, "within_3.19_A": {"per_nm2": 20.5, "mean_A": 2.87}}, "Ni-N": {"shortest_A": 3.44}, "Ni-Ta": {"shortest_A": 2.48, "within_3.3_A": {"per_nm2": 19.4, "mean_A": 2.76}}}, "atoms_at_the_interface": {"lower NiAl": {"Al": {"atoms": 8}, "Ni": {"atoms": 8}}, "TaN": {"Ta": {"atoms": 11}}}}, "TaN | upper NiAl": {"spacing_of_the_two_first_layers_A": 2.28, "their_ranges_of_heights_A": [0.38, 0.69], "pairs_of_the_two_materials": {"N-Al": {"shortest_A": 3.56}, "N-Ni": {"shortest_A": 3.44}, "Ta-Al": {"shortest_A": 2.64, "within_3.19_A": {"per_nm2": 20.5, "mean_A": 2.87}}, "Ta-Ni": {"shortest_A": 2.48, "within_3.3_A": {"per_nm2": 19.4, "mean_A": 2.76}}}, "atoms_at_the_interface": {"TaN": {"Ta": {"atoms": 11}}, "upper NiAl": {"Ni": {"atoms": 8}, "Al": {"atoms": 8}}}}, "the leads' deeper relaxed planes": {"lower NiAl": {"Al": {"atoms": 16}, "Ni": {"atoms": 16}}, "upper NiAl": {"Ni": {"atoms": 16}, "Al": {"atoms": 16}}}}, "notes": ["These values are for the TaN's ideal Ta face. The lowest form that we found with N moved out from beneath such a face (2 N at the lower face and 3 N at the upper face, where each plane has 11 sites) is 0.33 J/m² lower in r²SCAN (4% of the two interfaces' summed works). Its resistance in fΩ m² is 3.85 in r²SCAN, 3.53 in PBEsol and 3.98 in LAK. Parting that form where it has such N takes 3.31 and 2.98 J/m² in r²SCAN, counted to bare TaN that keeps the moved N, and not to the ideal bare face, which mostly lies higher.", "The TaN is buckled or distorted, with its atoms 0.3 Å from its crystal's sites on average, and up to 0.6 Å."], "structure": {"about": "The relaxed slab. Its first 32 atoms and its next 32 are perfect crystal, which the lower and the upper lead continue.", "cell_A": [[8.1417, 0.0, 0.0], [0.1958, 11.368, 0.0], [0.0, 0.0, 47.0]], "atoms_A": [["Al", 2.207, 9.947, 8.53], ["Al", 6.278, 9.947, 8.53], ["Al", 2.158, 7.105, 8.53], ["Al", 6.229, 7.105, 8.53], ["Al", 2.109, 4.263, 8.53], ["Al", 6.18, 4.263, 8.53], ["Al", 2.06, 1.421, 8.53], ["Al", 6.131, 1.421, 8.53], ["Ni", 0.0, 0.0, 8.53], ["Ni", 4.071, 0.0, 8.53], ["Ni", 0.147, 8.526, 8.53], ["Ni", 4.218, 8.526, 8.53], ["Ni", 0.098, 5.684, 8.53], ["Ni", 4.169, 5.684, 8.53], ["Ni", 0.049, 2.842, 8.53], ["Ni", 4.12, 2.842, 8.53], ["Al", 0.171, 9.947, 6.5], ["Al", 4.242, 9.947, 6.5], ["Al", 0.122, 7.105, 6.5], ["Al", 4.193, 7.105, 6.5], ["Al", 0.073, 4.263, 6.5], ["Al", 4.144, 4.263, 6.5], ["Al", 0.024, 1.421, 6.5], ["Al", 4.095, 1.421, 6.5], ["Ni", 6.106, 0.0, 6.5], ["Ni", 2.035, 0.0, 6.5], ["Ni", 6.253, 8.526, 6.5], ["Ni", 2.182, 8.526, 6.5], ["Ni", 6.204, 5.684, 6.5], ["Ni", 2.133, 5.684, 6.5], ["Ni", 6.155, 2.842, 6.5], ["Ni", 2.084, 2.842, 6.5], ["Ni", 2.483, 0.556, 38.02], ["Ni", 6.554, 0.556, 38.02], ["Ni", 2.63, 9.082, 38.02], ["Ni", 6.701, 9.082, 38.02], ["Ni", 2.581, 6.24, 38.02], ["Ni", 6.652, 6.24, 38.02], ["Ni", 2.532, 3.398, 38.02], ["Ni", 6.603, 3.398, 38.02], ["Al", 4.69, 10.503, 38.02], ["Al", 0.619, 10.503, 38.02], ["Al", 4.641, 7.661, 38.02], ["Al", 0.57, 7.661, 38.02], ["Al", 4.592, 4.819, 38.02], ["Al", 0.521, 4.819, 38.02], ["Al", 4.543, 1.977, 38.02], ["Al", 0.472, 1.977, 38.02], ["Ni", 4.519, 0.556, 40.05], ["Ni", 0.448, 0.556, 40.05], ["Ni", 4.666, 9.082, 40.05], ["Ni", 0.595, 9.082, 40.05], ["Ni", 4.617, 6.24, 40.05], ["Ni", 0.546, 6.24, 40.05], ["Ni", 4.568, 3.398, 40.05], ["Ni", 0.497, 3.398, 40.05], ["Al", 6.726, 10.503, 40.05], ["Al", 2.655, 10.503, 40.05], ["Al", 6.677, 7.661, 40.05], ["Al", 2.606, 7.661, 40.05], ["Al", 6.628, 4.819, 40.05], ["Al", 2.557, 4.819, 40.05], ["Al", 6.579, 1.977, 40.05], ["Al", 2.508, 1.977, 40.05], ["Al", 0.201, 9.939, 14.722], ["Al", 4.066, 10.052, 14.646], ["Al", 0.222, 6.943, 14.605], ["Al", 4.268, 7.112, 14.661], ["Al", 8.179, 4.1, 14.446], ["Al", 4.311, 4.321, 14.578], ["Al", 7.991, 1.393, 14.652], ["Al", 4.08, 1.623, 14.501], ["Ni", 5.919, 0.047, 14.704], ["Ni", 2.002, 0.321, 14.884], ["Ni", 6.304, 8.508, 14.789], ["Ni", 2.153, 8.365, 14.8], ["Ni", 6.371, 5.605, 14.635], ["Ni", 2.209, 5.539, 14.784], ["Ni", 6.139, 2.837, 14.196], ["Ni", 2.068, 2.952, 14.817], ["Al", 6.26, 9.934, 12.676], ["Al", 2.177, 9.946, 12.69], ["Al", 6.236, 7.119, 12.635], ["Al", 2.167, 7.099, 12.649], ["Al", 6.188, 4.339, 12.443], ["Al", 2.121, 4.257, 12.612], ["Al", 6.104, 1.317, 12.474], ["Al", 2.036, 1.441, 12.652], ["Ni", 4.233, 11.355, 12.594], ["Ni", 0.188, 11.339, 12.649], ["Ni", 4.213, 8.537, 12.642], ["Ni", 8.277, 8.536, 12.662], ["Ni", 4.157, 5.718, 12.579], ["Ni", 0.098, 5.685, 12.536], ["Ni", 4.147, 2.886, 12.481], ["Ni", 8.163, 2.78, 12.479], ["Al", 4.227, 9.931, 10.576], ["Al", 0.172, 9.941, 10.592], ["Al", 4.181, 7.125, 10.574], ["Al", 0.121, 7.134, 10.567], ["Al", 4.131, 4.295, 10.523], ["Al", 0.08, 4.263, 10.525], ["Al", 4.081, 1.404, 10.537], ["Al", 0.03, 1.377, 10.535], ["Ni", 2.24, 11.343, 10.597], ["Ni", 6.282, 11.31, 10.52], ["Ni", 2.172, 8.534, 10.565], ["Ni", 6.25, 8.54, 10.586], ["Ni", 2.105, 5.71, 10.579], ["Ni", 6.205, 5.743, 10.511], ["Ni", 2.089, 2.831, 10.595], ["Ni", 6.156, 2.826, 10.509], ["Ta", 2.671, 6.999, 16.953], ["Ta", 5.532, 5.983, 16.936], ["Ta", 0.433, 5.016, 16.892], ["Ta", 3.267, 3.913, 17.02], ["Ta", 6.365, 2.865, 16.669], ["Ta", 1.111, 1.836, 17.051], ["Ta", 4.15, 0.577, 16.922], ["Ta", 7.226, 11.119, 17.018], ["Ta", 2.084, 10.041, 16.882], ["Ta", 4.922, 8.969, 16.962], ["Ta", 7.876, 8.104, 16.973], ["N", 2.046, 5.402, 18.292], ["N", 5.162, 4.114, 18.03], ["N", 7.919, 3.351, 18.183], ["N", 3.02, 2.055, 18.018], ["N", 5.724, 1.345, 18.15], ["N", 0.881, 11.333, 18.163], ["N", 3.636, 10.413, 18.308], ["N", 6.675, 9.375, 18.2], ["N", 1.505, 8.355, 18.177], ["N", 4.353, 7.432, 18.353], ["N", 7.316, 6.279, 18.13], ["Ta", 0.793, 6.769, 19.547], ["Ta", 3.949, 5.586, 19.35], ["Ta", 6.632, 4.677, 19.5], ["Ta", 1.668, 3.536, 19.322], ["Ta", 4.456, 2.635, 19.503], ["Ta", 7.56, 1.487, 19.264], ["Ta", 2.238, 0.645, 19.468], ["Ta", 5.497, 10.828, 19.271], ["Ta", 0.315, 9.676, 19.481], ["Ta", 3.012, 8.787, 19.671], ["Ta", 6.262, 7.662, 19.469], ["N", 0.417, 4.864, 20.556], ["N", 3.19, 4.136, 20.785], ["N", 6.356, 2.782, 20.579], ["N", 0.959, 1.967, 20.779], ["N", 4.097, 0.744, 20.537], ["N", 7.164, 11.228, 20.656], ["N", 1.889, 10.373, 20.841], ["N", 4.917, 9.136, 20.654], ["N", 7.65, 8.334, 20.958], ["N", 2.706, 6.878, 20.614], ["N", 5.451, 6.193, 20.837], ["Ta", 7.378, 6.415, 21.924], ["Ta", 1.939, 5.465, 22.069], ["Ta", 5.115, 4.299, 21.913], ["Ta", 7.844, 3.457, 22.049], ["Ta", 2.919, 2.242, 21.819], ["Ta", 5.624, 1.217, 22.01], ["Ta", 0.367, 0.271, 22.182], ["Ta", 3.781, 10.566, 22.013], ["Ta", 6.436, 9.688, 22.13], ["Ta", 1.451, 8.471, 21.944], ["Ta", 4.165, 7.542, 22.1], ["N", 6.587, 4.991, 23.356], ["N", 1.642, 3.547, 22.991], ["N", 4.392, 2.739, 23.342], ["N", 7.371, 1.699, 23.275], ["N", 2.207, 0.658, 23.208], ["N", 5.153, 11.219, 23.559], ["N", 0.209, 9.774, 23.194], ["N", 2.949, 9.121, 23.417], ["N", 6.071, 7.767, 23.141], ["N", 0.724, 6.998, 23.409], ["N", 3.846, 5.644, 23.134], ["Ta", 5.344, 6.295, 24.606], ["Ta", 0.359, 5.077, 24.42], ["Ta", 3.014, 4.199, 24.537], ["Ta", 6.232, 3.127, 24.368], ["Ta", 0.976, 2.18, 24.54], ["Ta", 3.68, 1.155, 24.731], ["Ta", 7.094, 11.308, 24.501], ["Ta", 1.681, 10.466, 24.637], ["Ta", 4.857, 9.3, 24.48], ["Ta", 7.559, 8.351, 24.626], ["Ta", 2.631, 7.224, 24.45], ["N", 4.906, 4.393, 25.709], ["N", 7.773, 3.537, 25.894], ["N", 2.503, 2.654, 26.013], ["N", 5.641, 1.43, 25.771], ["N", 0.244, 0.615, 25.971], ["N", 3.605, 10.629, 25.765], ["N", 6.378, 9.901, 25.994], ["N", 1.345, 8.573, 25.714], ["N", 4.09, 7.888, 25.936], ["N", 7.287, 6.431, 25.592], ["N", 1.878, 5.629, 25.896], ["Ta", 3.784, 5.978, 26.879], ["Ta", 6.48, 5.089, 27.069], ["Ta", 1.299, 3.938, 27.279], ["Ta", 4.362, 2.752, 27.083], ["Ta", 7.182, 1.91, 27.287], ["Ta", 2.144, 0.762, 27.047], ["Ta", 5.128, 11.23, 27.228], ["Ta", 8.306, 10.088, 27.05], ["Ta", 2.847, 9.179, 27.2], ["Ta", 6.003, 7.997, 27.003], ["Ta", 0.534, 7.103, 27.081], ["N", 3.16, 4.352, 28.242], ["N", 5.915, 3.432, 28.388], ["N", 0.876, 2.052, 28.4], ["N", 3.58, 1.342, 28.532], ["N", 6.822, 0.047, 28.367], ["N", 1.634, 10.651, 28.52], ["N", 4.75, 9.364, 28.259], ["N", 7.621, 8.486, 28.42], ["N", 2.443, 7.334, 28.198], ["N", 5.291, 6.41, 28.373], ["N", 0.121, 5.39, 28.35], ["Ta", 1.874, 5.796, 29.588], ["Ta", 4.712, 4.725, 29.668], ["Ta", 7.711, 3.646, 29.532], ["Ta", 2.45, 2.82, 29.628], ["Ta", 5.489, 1.561, 29.499], ["Ta", 0.235, 0.532, 29.881], ["Ta", 3.529, 10.852, 29.53], ["Ta", 6.363, 9.749, 29.658], ["Ta", 1.264, 8.783, 29.614], ["Ta", 4.125, 7.766, 29.597], ["Ta", 7.062, 6.661, 29.578], ["Ni", 4.532, 0.446, 31.733], ["Ni", 0.462, 0.561, 32.354], ["Ni", 4.587, 9.226, 31.766], ["Ni", 0.425, 9.16, 31.915], ["Ni", 4.643, 6.4, 31.75], ["Ni", 0.492, 6.258, 31.762], ["Ni", 4.599, 3.077, 31.667], ["Ni", 0.681, 3.351, 31.846], ["Al", 6.759, 10.666, 32.104], ["Al", 2.485, 10.444, 31.972], ["Al", 6.574, 7.822, 31.945], ["Al", 2.528, 7.653, 31.889], ["Al", 6.596, 4.827, 31.828], ["Al", 2.73, 4.714, 31.904], ["Al", 6.751, 2.005, 31.898], ["Al", 2.521, 1.775, 32.049], ["Ni", 6.58, 0.618, 34.072], ["Ni", 2.454, 0.512, 34.069], ["Ni", 6.699, 9.081, 34.014], ["Ni", 2.64, 9.047, 33.971], ["Ni", 6.662, 6.23, 33.889], ["Ni", 2.585, 6.229, 33.909], ["Ni", 6.609, 3.427, 33.901], ["Ni", 2.564, 3.411, 33.956], ["Al", 0.609, 10.426, 34.107], ["Al", 4.676, 10.509, 33.938], ["Al", 0.561, 7.647, 33.915], ["Al", 4.63, 7.667, 33.901], ["Al", 0.537, 4.832, 33.874], ["Al", 4.62, 4.819, 33.86], ["Al", 0.497, 2.08, 34.076], ["Al", 4.565, 1.956, 33.899], ["Ni", 0.447, 0.572, 36.041], ["Ni", 4.513, 0.567, 35.955], ["Ni", 0.593, 9.023, 36.039], ["Ni", 4.693, 9.056, 35.972], ["Ni", 0.548, 6.226, 35.965], ["Ni", 4.626, 6.232, 35.985], ["Ni", 0.516, 3.456, 36.031], ["Ni", 4.558, 3.423, 35.954], ["Al", 2.667, 10.471, 36.027], ["Al", 6.718, 10.503, 36.026], ["Al", 2.617, 7.641, 35.976], ["Al", 6.677, 7.632, 35.984], ["Al", 2.571, 4.835, 35.974], ["Al", 6.626, 4.825, 35.959], ["Al", 2.522, 1.993, 36.013], ["Al", 6.573, 2.021, 36.015]]}, "forms_with_N_moved_into_an_interface": {"method": "A separate search moved N from the plane just beneath either Ta face into the interface, and left vacancies. An N counts as moved if it ends beyond the outer Ta plane's mean height. In 405 relaxations, the learned potentials PET-MAD-XS and PET-MAD varied how many moved, their places and the crystals' translation. r²SCAN relaxed their lowest form for 5 counts of moved N. The share between the two faces is the potentials' choice, and an energy covers both. N wasn't taken from deeper planes or dissolved in a neighbour, so a lower form may well exist, and no barrier was calculated. The single points, transmissions and partings are made as for the given form, and the last two only where this one is lower.", "r²SCAN_energy_over_the_lowest_ideal_form_on_the_relaxations'_k_points_J_m2": {"1 N at the lower face and 0 at the upper": -0.04, "1 N at the lower face and 3 at the upper": -0.23, "2 N at the lower face and 3 at the upper": -0.32, "3 N at the lower face and 3 at the upper": -0.3, "3 N at the lower face and 4 at the upper": -0.2}, "the_lowest": {"form": "At lower NiAl | TaN, 2 N, for a plane's 11, lie 1.0 to 1.1 Å beyond the mean height of the TaN's outer Ta plane, and 1.9 to 2.0 Å from the nearest atom (Al or Ni) of the other material. At TaN | upper NiAl, 3 N, for a plane's 11, lie 1.0 to 1.2 Å beyond the mean height of the TaN's outer Ta plane, and 1.9 to 2.0 Å from the nearest atom (Al or Ni) of the other material.", "single_point_energy_over_the_given_form_J_m2": {"r²SCAN": -0.33, "PBEsol": -0.24, "RPBE": -0.26}, "specific_resistance_fOhm_m2": {"r²SCAN": 3.85, "PBEsol": 3.53, "LAK": 3.98}, "work_of_adhesion_with_the_moved_N_left_on_the_TaN_J_m2": {"lower NiAl | TaN": {"r²SCAN": 3.31, "PBEsol": 3.52, "RPBE": 2.72}, "TaN | upper NiAl": {"r²SCAN": 2.98, "PBEsol": 3.21, "RPBE": 2.41}}, "notes": ["Its work is counted to a bare face that keeps that N, whereas the given form's is counted to the ideal one. So it can be the smaller though this stack is lower, and a cut that takes the N from the TaN wasn't tried.", "The TaN's distortion and the other material's face can change too, so the changes in energy and resistance needn't be the moved N's alone."], "structure": {"about": "The relaxed slab. Its first 32 atoms and its next 32 are perfect crystal, which the lower and the upper lead continue.", "cell_A": [[8.1417, 0.0, 0.0], [0.1958, 11.368, 0.0], [0.0, 0.0, 47.0]], "atoms_A": [["Al", 2.207, 9.947, 8.53], ["Al", 6.278, 9.947, 8.53], ["Al", 2.158, 7.105, 8.53], ["Al", 6.229, 7.105, 8.53], ["Al", 2.109, 4.263, 8.53], ["Al", 6.18, 4.263, 8.53], ["Al", 2.06, 1.421, 8.53], ["Al", 6.131, 1.421, 8.53], ["Ni", 0.0, 0.0, 8.53], ["Ni", 4.071, 0.0, 8.53], ["Ni", 0.147, 8.526, 8.53], ["Ni", 4.218, 8.526, 8.53], ["Ni", 0.098, 5.684, 8.53], ["Ni", 4.169, 5.684, 8.53], ["Ni", 0.049, 2.842, 8.53], ["Ni", 4.12, 2.842, 8.53], ["Al", 0.171, 9.947, 6.5], ["Al", 4.242, 9.947, 6.5], ["Al", 0.122, 7.105, 6.5], ["Al", 4.193, 7.105, 6.5], ["Al", 0.073, 4.263, 6.5], ["Al", 4.144, 4.263, 6.5], ["Al", 0.024, 1.421, 6.5], ["Al", 4.095, 1.421, 6.5], ["Ni", 6.106, 0.0, 6.5], ["Ni", 2.035, 0.0, 6.5], ["Ni", 6.253, 8.526, 6.5], ["Ni", 2.182, 8.526, 6.5], ["Ni", 6.204, 5.684, 6.5], ["Ni", 2.133, 5.684, 6.5], ["Ni", 6.155, 2.842, 6.5], ["Ni", 2.084, 2.842, 6.5], ["Ni", 5.343, 6.977, 38.074], ["Ni", 1.272, 6.977, 38.074], ["Ni", 5.294, 4.135, 38.074], ["Ni", 1.223, 4.135, 38.074], ["Ni", 5.245, 1.293, 38.074], ["Ni", 1.174, 1.293, 38.074], ["Ni", 5.392, 9.819, 38.074], ["Ni", 1.321, 9.819, 38.074], ["Al", 7.354, 5.556, 38.074], ["Al", 3.283, 5.556, 38.074], ["Al", 7.305, 2.714, 38.074], ["Al", 3.234, 2.714, 38.074], ["Al", 7.452, 11.24, 38.074], ["Al", 3.381, 11.24, 38.074], ["Al", 7.403, 8.398, 38.074], ["Al", 3.332, 8.398, 38.074], ["Ni", 7.379, 6.977, 40.105], ["Ni", 3.308, 6.977, 40.105], ["Ni", 7.33, 4.135, 40.105], ["Ni", 3.259, 4.135, 40.105], ["Ni", 7.281, 1.293, 40.105], ["Ni", 3.21, 1.293, 40.105], ["Ni", 7.428, 9.819, 40.105], ["Ni", 3.357, 9.819, 40.105], ["Al", 1.248, 5.556, 40.105], ["Al", 5.319, 5.556, 40.105], ["Al", 1.199, 2.714, 40.105], ["Al", 5.27, 2.714, 40.105], ["Al", 1.346, 11.24, 40.105], ["Al", 5.417, 11.24, 40.105], ["Al", 1.297, 8.398, 40.105], ["Al", 5.368, 8.398, 40.105], ["Al", 0.321, 9.843, 14.669], ["Al", 4.113, 9.852, 14.724], ["Al", 8.237, 7.026, 14.393], ["Al", 4.317, 7.091, 14.672], ["Al", 8.126, 4.234, 14.415], ["Al", 4.162, 4.408, 14.627], ["Al", 7.97, 1.37, 14.689], ["Al", 4.193, 1.553, 14.549], ["Ni", 6.145, 11.336, 14.792], ["Ni", 2.037, 0.126, 14.747], ["Ni", 6.338, 8.619, 14.77], ["Ni", 2.137, 8.114, 14.931], ["Ni", 6.223, 5.682, 14.323], ["Ni", 2.108, 5.578, 14.633], ["Ni", 6.072, 2.979, 14.609], ["Ni", 1.961, 2.936, 14.794], ["Al", 6.274, 9.975, 12.67], ["Al", 2.208, 9.936, 12.687], ["Al", 6.232, 7.184, 12.519], ["Al", 2.174, 7.096, 12.617], ["Al", 6.172, 4.229, 12.463], ["Al", 2.101, 4.237, 12.589], ["Al", 6.117, 1.4, 12.61], ["Al", 2.057, 1.423, 12.629], ["Ni", 4.248, 11.337, 12.706], ["Ni", 0.016, -0.001, 12.63], ["Ni", 4.207, 8.532, 12.62], ["Ni", 8.279, 8.597, 12.547], ["Ni", 4.206, 5.718, 12.584], ["Ni", 0.092, 5.662, 12.472], ["Ni", 4.112, 2.874, 12.565], ["Ni", 8.174, 2.742, 12.563], ["Al", 4.235, 9.95, 10.59], ["Al", 0.179, 9.975, 10.556], ["Al", 4.188, 7.121, 10.555], ["Al", 0.126, 7.128, 10.531], ["Al", 4.139, 4.274, 10.54], ["Al", 0.075, 4.227, 10.527], ["Al", 4.09, 1.399, 10.582], ["Al", 0.029, 1.394, 10.551], ["Ni", 2.053, -0.009, 10.575], ["Ni", 6.284, 11.354, 10.576], ["Ni", 2.174, 8.545, 10.579], ["Ni", 6.261, 8.576, 10.548], ["Ni", 2.117, 5.69, 10.576], ["Ni", 6.213, 5.699, 10.518], ["Ni", 2.106, 2.821, 10.571], ["Ni", 6.138, 2.793, 10.519], ["Ta", 2.798, 6.495, 16.956], ["Ta", 5.757, 5.407, 16.928], ["Ta", 0.544, 4.475, 17.037], ["Ta", 3.48, 3.27, 17.022], ["Ta", 6.397, 2.148, 16.956], ["Ta", 1.231, 1.266, 17.083], ["Ta", 4.118, 0.176, 17.014], ["Ta", 7.255, 10.565, 16.981], ["Ta", 2.089, 9.635, 16.964], ["Ta", 5.029, 8.507, 17.022], ["Ta", 7.99, 7.577, 16.983], ["N", 2.305, 4.721, 18.198], ["N", 5.268, 3.65, 18.147], ["N", 8.109, 2.704, 18.163], ["N", 2.902, 1.564, 15.965], ["N", 5.857, 0.47, 18.331], ["N", 0.812, 10.875, 18.293], ["N", 3.799, 9.855, 18.318], ["N", 6.756, 8.883, 18.302], ["N", 1.674, 7.872, 18.211], ["N", 4.483, 6.805, 18.301], ["N", 7.503, 5.758, 15.846], ["Ta", 0.966, 6.093, 19.38], ["Ta", 4.059, 5.002, 19.385], ["Ta", 7.005, 4.193, 19.317], ["Ta", 1.833, 2.878, 19.386], ["Ta", 4.56, 1.924, 19.381], ["Ta", 7.637, 1.005, 19.447], ["Ta", 2.425, 0.039, 19.409], ["Ta", 5.468, 10.141, 19.666], ["Ta", 0.428, 9.061, 19.49], ["Ta", 3.285, 8.207, 19.687], ["Ta", 6.388, 6.96, 19.315], ["N", 0.581, 4.269, 20.66], ["N", 3.443, 3.47, 20.75], ["N", 6.419, 2.373, 20.512], ["N", 1.173, 1.302, 20.832], ["N", 4.172, 0.223, 20.762], ["N", 7.308, 10.621, 20.746], ["N", 2.004, 9.732, 20.788], ["N", 5.189, 8.256, 20.704], ["N", 7.926, 7.522, 20.806], ["N", 2.825, 6.266, 20.645], ["N", 5.728, 5.393, 20.767], ["Ta", 7.623, 5.735, 21.955], ["Ta", 2.133, 4.776, 22.115], ["Ta", 5.294, 3.524, 21.954], ["Ta", 8.006, 2.659, 22.072], ["Ta", 3.094, 1.67, 21.921], ["Ta", 5.913, 0.748, 22.045], ["Ta", 0.779, 10.963, 22.19], ["Ta", 3.872, 9.777, 21.924], ["Ta", 6.641, 8.94, 22.13], ["Ta", 1.698, 7.789, 21.903], ["Ta", 4.406, 6.839, 22.103], ["N", 6.834, 4.24, 23.301], ["N", 1.765, 2.885, 23.226], ["N", 4.593, 2.012, 23.443], ["N", 7.599, 0.977, 23.463], ["N", 2.697, 11.256, 23.103], ["N", 5.436, 10.444, 23.338], ["N", 0.403, 9.077, 23.187], ["N", 3.214, 8.337, 23.41], ["N", 6.303, 7.029, 23.185], ["N", 0.973, 6.31, 23.394], ["N", 4.067, 5.001, 23.13], ["Ta", 5.568, 5.512, 24.648], ["Ta", 0.578, 4.392, 24.406], ["Ta", 3.402, 3.568, 24.576], ["Ta", 6.421, 2.448, 24.451], ["Ta", 1.335, 1.182, 24.536], ["Ta", 3.942, 0.3, 24.656], ["Ta", 7.277, 10.504, 24.495], ["Ta", 1.96, 9.753, 24.586], ["Ta", 5.132, 8.549, 24.501], ["Ta", 7.817, 7.63, 24.639], ["Ta", 2.833, 6.464, 24.439], ["N", 5.246, 3.64, 25.855], ["N", 8.124, 2.675, 25.794], ["N", 2.83, 1.818, 25.893], ["N", 5.87, 0.661, 25.781], ["N", 0.749, 11.093, 25.941], ["N", 3.84, 9.863, 25.779], ["N", 6.741, 9.097, 25.986], ["N", 1.512, 7.882, 25.812], ["N", 4.305, 7.041, 25.858], ["N", 7.474, 5.754, 25.727], ["N", 2.16, 4.86, 25.836], ["Ta", 4.034, 5.151, 26.902], ["Ta", 7.011, 4.174, 27.172], ["Ta", 1.555, 3.22, 27.213], ["Ta", 4.542, 1.881, 27.183], ["Ta", 7.534, 1.031, 27.174], ["Ta", 2.587, 11.333, 27.209], ["Ta", 5.388, 10.436, 27.215], ["Ta", 0.477, 9.329, 27.234], ["Ta", 3.127, 8.409, 27.211], ["Ta", 6.19, 7.217, 26.875], ["Ta", 0.959, 6.074, 27.18], ["N", 3.451, 3.47, 28.279], ["N", 6.297, 2.456, 28.309], ["N", 1.168, 1.393, 28.397], ["N", 4.058, 0.41, 30.63], ["N", 7.222, 10.665, 28.355], ["N", 2.062, 9.761, 30.767], ["N", 5.026, 8.559, 28.259], ["N", 7.878, 7.555, 28.28], ["N", 2.796, 6.529, 28.281], ["N", 5.672, 5.571, 28.235], ["N", 0.464, 4.502, 30.561], ["Ta", 2.204, 4.829, 29.507], ["Ta", 5.144, 3.898, 29.564], ["Ta", 8.057, 2.808, 29.526], ["Ta", 2.915, 1.769, 29.621], ["Ta", 5.777, 0.725, 29.516], ["Ta", 0.829, 10.971, 29.556], ["Ta", 3.81, 9.913, 29.62], ["Ta", 6.736, 8.919, 29.57], ["Ta", 1.546, 7.901, 29.591], ["Ta", 4.469, 6.897, 29.606], ["Ta", 7.397, 5.841, 29.574], ["Ni", 7.415, 7.395, 31.651], ["Ni", 3.233, 6.909, 31.87], ["Ni", 7.311, 4.016, 31.912], ["Ni", 3.432, 4.088, 31.78], ["Ni", 7.372, 1.177, 31.671], ["Ni", 3.238, 1.226, 32.235], ["Ni", 7.378, 9.946, 31.867], ["Ni", 3.318, 9.764, 32.321], ["Al", 1.147, 5.718, 31.95], ["Al", 5.429, 5.6, 31.874], ["Al", 1.358, 2.689, 31.922], ["Al", 5.348, 2.602, 31.968], ["Al", 1.405, 11.25, 32.17], ["Al", 5.385, 11.16, 32.091], ["Al", 1.286, 8.497, 32.181], ["Al", 5.251, 8.44, 31.895], ["Ni", 1.287, 6.941, 34.057], ["Ni", 5.354, 6.967, 33.95], ["Ni", 1.228, 4.16, 33.929], ["Ni", 5.368, 4.165, 33.905], ["Ni", 1.238, 1.364, 34.048], ["Ni", 5.238, 1.301, 34.046], ["Ni", 1.306, 9.825, 34.13], ["Ni", 5.347, 9.768, 34.035], ["Al", 3.307, 5.519, 33.93], ["Al", 7.365, 5.585, 33.92], ["Al", 3.274, 2.782, 34.019], ["Al", 7.342, 2.687, 33.94], ["Al", 3.383, 11.24, 34.183], ["Al", 7.459, 11.271, 33.986], ["Al", 3.326, 8.31, 34.105], ["Al", 7.374, 8.414, 33.956], ["Ni", 3.293, 6.923, 36.064], ["Ni", 7.395, 6.959, 36.02], ["Ni", 3.264, 4.156, 36.047], ["Ni", 7.317, 4.146, 36.023], ["Ni", 3.221, 1.345, 36.102], ["Ni", 7.269, 1.317, 36.002], ["Ni", 3.357, 9.793, 36.108], ["Ni", 7.425, 9.812, 36.007], ["Al", 5.328, 5.557, 36.005], ["Al", 1.239, 5.529, 36.038], ["Al", 5.283, 2.742, 36.03], ["Al", 1.193, 2.745, 36.04], ["Al", 5.426, 11.238, 36.064], ["Al", 1.336, 11.266, 36.082], ["Al", 5.375, 8.37, 36.049], ["Al", 1.287, 8.382, 36.08]]}}}, "run_times": ["r²SCAN relaxation of a bulk crystal, in our DFT code, 2 runs (2 atoms): 6 to 10 s each on 8 vCPUs (AMD EPYC).", "r²SCAN relaxation of the bulk crystals on their common plane lattice, in our DFT code (2 atoms): 118 s on 8 vCPUs (AMD EPYC).", "search for the stack's forms with the learned potentials PET-MAD-XS and PET-MAD, 4 runs (281 atoms): 1,534 to 3,484 s each on 16 vCPUs (AMD EPYC, Intel Xeon).", "r²SCAN relaxation of the stack, in our DFT code, 5 runs (279 to 281 atoms): 101 to 135 s each on one H200.", "r²SCAN single point of a strained bulk crystal, in our DFT code (2 atoms): 87 s on 8 vCPUs (AMD EPYC).", "r²SCAN relaxation of the stack, in our DFT code, 6 runs (277 to 281 atoms): 86 to 149 s each on one H100.", "r²SCAN single point, in our DFT code, 3 runs (80 to 281 atoms): 37 to 252 s each on one H200.", "r²SCAN relaxation of one of the parted halves, in our DFT code, 2 runs (80 to 201 atoms): 14 to 49 s each on one H200.", "PBEsol relaxation of a bulk crystal, in our DFT code (2 atoms): 7 s on 16 vCPUs (AMD EPYC).", "PBEsol single point, in our DFT code, 3 runs (80 to 281 atoms): 19 to 117 s each on one H200.", "RPBE relaxation of a bulk crystal, in our DFT code (2 atoms): 10 s on 16 vCPUs (AMD EPYC).", "RPBE single point, in our DFT code, 3 runs (80 to 281 atoms): 22 to 129 s each on one H200.", "r²SCAN transmission in our DFT code (441 atoms): 250 s on one H200.", "PBEsol transmission in our DFT code (441 atoms): 202 s on one H200.", "LAK transmission in our DFT code (441 atoms): 277 s on one H200.", "search for forms with N moved into an interface with the learned potentials PET-MAD-XS and PET-MAD (281 atoms): 1,614 s on 16 vCPUs (Intel Xeon).", "r²SCAN single point, in our DFT code, 3 runs (201 to 281 atoms): 242 to 287 s each on one H100.", "PBEsol single point, in our DFT code, 3 runs (201 to 281 atoms): 114 to 139 s each on one H100.", "RPBE single point, in our DFT code, 3 runs (201 to 281 atoms): 115 to 132 s each on one H100.", "r²SCAN relaxation of one of the parted halves, in our DFT code, 4 runs (80 to 201 atoms): 12 to 56 s each on one H100.", "r²SCAN single point, in our DFT code, 2 runs (80 atoms): 893 to 1,188 s each on 16 vCPUs (AMD EPYC).", "PBEsol single point, in our DFT code, 2 runs (80 atoms): 407 to 449 s each on 16 vCPUs (AMD EPYC).", "RPBE single point, in our DFT code, 2 runs (80 atoms): 570 to 634 s each on 16 vCPUs (AMD EPYC).", "r²SCAN transmission in our DFT code (441 atoms): 326 s on one H100.", "PBEsol transmission in our DFT code (441 atoms): 251 s on one H100.", "LAK transmission in our DFT code (441 atoms): 349 s on one H100."]}